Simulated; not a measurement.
{"formula": "Ti4ZnSnC2", "space_group": "P-6m2", "property": "orbital make-up of the electronic states", "method": {"name": "r²SCAN, with Löwdin's projections of the states", "program": "our DFT code", "known_error": "In our tests on 61 crystals, our DFT code and VASP agreed within 0.05 eV on a centre and 1 point on a share nine times in ten, but another choice of orbitals often changes a share by 10 to 60% of itself, and typically moves a centre by 0.1 eV, or by 0.3 for an early metal's d and 0.7 for a metal's p."}, "notes": ["Our DFT code projects the states on free atoms' orbitals, made orthogonal by Löwdin's method, and our own script averages over energy, so counts and shares are approximate.", "A shell's centre is the mean energy of the middle 80% of its filled states, over all its element's atoms, and its marks are the means around their 10% and 90% points. Its count includes its share of the bonds, so a formally empty shell has one too.", "In our tests against measurement (in arXiv:1505.05245 and arXiv:2007.11150), r²SCAN put the d states of Zn and Cd 1.6 to 3.2 eV too high.", "Energies are from the Fermi level, and states are counted down to −17 eV. A shell may have gaps between its marks, so its centre is a mean and needn't be a level. Weight in a distant band can pull a mark far out, and the centre too.", "Densities of states are of both spins, and are converged to about 5%, except beside narrow peaks and in dips. Those at the Fermi level are averaged over about 0.1 eV, so beside a steep edge they take in its tail.", "The rest of the states lies in shells that aren't named, such as most elements' outer s, or in no orbital, as between the atoms. Most metals' empty p shells aren't projected on, so their neighbours' counts and shares take in part of that weight.", "These states are calculated without spin–orbit coupling, which would split Sn 5p."], "structure": {"cell": {"a": 3.109, "c": 13.662}, "sites": [["Ti", "2g", 0, 0, 0.3282], ["Ti", "2h", "1/3", "2/3", 0.1628], ["Zn", "1a", 0, 0, 0], ["Sn", "1d", "1/3", "2/3", 0.5], ["C", "2i", "2/3", "1/3", 0.2454]], "relaxed_in": "r²SCAN", "starting_structure": "a calculated one from the Open Quantum Materials Database"}, "values": {"filled_shells": {"Ti 3d": {"electrons_per_atom": 2.9, "centre_eV": -2.25, "lower_mark_eV": -6.4, "upper_mark_eV": -0.3}, "Zn 3d": {"electrons_per_atom": 10.0, "centre_eV": -6.72, "lower_mark_eV": -6.9, "upper_mark_eV": -6.5}, "Sn 5s": {"electrons_per_atom": 1.4, "centre_eV": -7.77, "lower_mark_eV": -10.9, "upper_mark_eV": -3.1}, "Sn 5p": {"electrons_per_atom": 2.9, "centre_eV": null, "lower_mark_eV": null, "upper_mark_eV": -1.5}, "C 2p": {"electrons_per_atom": 3.4, "centre_eV": -3.5, "lower_mark_eV": -4.9, "upper_mark_eV": -2.6}}, "states_at_the_fermi_level_per_eV_per_atom": 0.32, "mean_states_per_eV_per_atom_in_ranges_from_the_fermi_level": {"−1.5 to 0 eV": 0.54, "−0.3 to 0 eV": 0.61, "0 to 0.3 eV": 0.29, "0 to 1.5 eV": 0.57}, "shares_at_the_fermi_level_percent": {"Ti 3d": 81, "Sn 5p": 3, "C 2p": 3, "the rest": 12}, "states_at_the_fermi_level_per_eV_per_atom_of_its_element": {"Ti 3d": 0.53, "Zn 3d": 0.01, "Sn 5s": 0.011, "Sn 5p": 0.08, "C 2p": 0.035}}, "ground_state": {"method": "r²SCAN", "program": "our DFT code", "energy_above_hull_meV_per_atom": 35, "magnetic_order": "none"}, "notes_on_the_results": {"notes": ["Part of Sn 5p lies far down, among the s bands, which pull its lower mark down to −8.6 eV, and can pull its centre too, which comes out at −3.68 eV, so neither is given as a value.", "Within 1.5 eV of the Fermi level the density of states, per eV and atom and averaged over about 0.1 eV, is highest (0.86) at +1.05 eV. Within 1.5 eV of the Fermi level it is lowest (0.15) at the lower end of that range."]}, "run_times": {"this_property": ["Our DFT code, r²SCAN single point with density of states (8 atoms, 507 k-points, 2,880-point k-mesh for the density of states): 47 s on 4 vCPUs (AMD EPYC)."]}}